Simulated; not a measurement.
{"formula": "MnAsO4·H2O", "space_group": "C2/c", "property": "Bader charges", "method": {"name": "r²SCAN+U (U = 1.7 eV on Mn), with Bader's analysis of the density", "program": "our DFT code", "known_error": "In our tests on over 100 crystals, our DFT code's and VASP's mean charges of an element differed by 0.01 e in the median, and by about 0.3 e at most, in perchlorates, where our DFT code's match a calculation with all the electrons."}, "notes": ["Sites are numbered by element in the order of the structure's list, and are given only where an element's atoms differ by 0.05 e or more.", "A Bader charge is not an oxidation state: in a salt it's usually smaller, and in an alloy it also counts how the atoms share the space.", "Our own script averages the atoms' charges, and gives any maximum of the density on a bond between two like atoms of a non-metal or metalloid to those atoms.", "The remaining notes are on the crystal's structure and ground state.", "In our tests on oxides, the gap in r²SCAN with a U missed measured ones by 0.5 eV on average, and was about as often too wide as too narrow.", "r²SCAN+U can choose the wrong magnetic order, or give one to a crystal that really has none."], "values": {"mean_charges_e": {"Mn": 1.92, "H": 0.65, "As": 2.88, "O": -1.22}, "charges_of_unlike_sites_e": {"O1": -1.28, "O2": -1.2, "O3": -1.21}, "mean_basin_volumes_Å3": {"Mn": 8.2, "H": 1.6, "As": 7.5, "O": 15.4}}, "structure": {"cell": {"a": 6.995, "b": 7.906, "c": 7.485, "beta": 111.78}, "sites": [["Mn", "4c", 0.25, 0.25, 0], ["H", "8f", 0.0827, 0.0324, 0.7004], ["As", "4e", 0, 0.4303, 0.25], ["O", "4e", 0, 0.8932, 0.25], ["O", "8f", 0.0278, 0.3089, 0.077], ["O", "8f", 0.2154, 0.4505, 0.8462]], "relaxed_in": "r²SCAN+U (U = 1.7 eV on Mn)", "starting_structure": "a calculated one from the Materials Project"}, "ground_state": {"method": "r²SCAN+U", "program": "our DFT code", "energy_above_hull_meV_per_atom": 0, "magnetic_order": "antiferromagnetic"}, "run_times": {"this_property": ["Our DFT code, r²SCAN+U single point with Bader charges (36 atoms, 120 k-points, spin-polarised): 39 s on 16 vCPUs (AMD EPYC)."]}}